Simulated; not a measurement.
{"formula": "K3CaMn2Cl9", "space_group": "P-3m1", "property": "electric field gradients and quadrupole couplings", "method": {"name": "r²SCAN+U+rVV10 (U = 1.7 eV on Mn)", "program": "dft", "known_error": "In our tests on 74 crystals, none a known magnet or with a U, 83 quadrupole couplings lay typically 10% from the measured ones, but small ones can be far off, and in four salts with nearly degenerate d orbitals Fe's Mössbauer splittings were mostly 1.6 to 3 times too large."}, "notes": ["The gradients are for atoms at rest. Vzz is the tensor's principal value of largest size. A coupling is the size of eQVzz/h, for the isotope's tabulated quadrupole moment Q (Stone, IAEA, INDC(NDS)-0833, 2021). A site's number counts its element's sites in the structure's order.", "The gradients are those of the magnetic state, whose order, uneven filling of the orbitals or slight distortion can give a site a gradient or an asymmetry that the structure's symmetry forbids. Where it makes a site's atoms differ, the largest is given. An NQR line leaves out the hyperfine field of that order, which would split it.", "The remaining notes are on the crystal's structure and ground state.", "In our tests on five chlorides and bromides, the gap in r²SCAN with a U was up to 1.5 eV too narrow.", "r²SCAN+U+rVV10 can choose the wrong magnetic order, or give one to a crystal that really has none."], "values": {"sites": {"K1": {"Vzz_1e21_V_per_m2": -0.035, "asymmetry": 0.0, "isotope": "39K", "quadrupole_coupling_size_MHz": 0.051, "highest_NQR_line_MHz": 0.026}, "K2": {"Vzz_1e21_V_per_m2": 0.068, "asymmetry": 0.0, "isotope": "39K", "quadrupole_coupling_size_MHz": 0.1, "highest_NQR_line_MHz": 0.05}, "Ca": {"Vzz_1e21_V_per_m2": -0.39, "asymmetry": 0.0, "isotope": "43Ca", "quadrupole_coupling_size_MHz": 0.381, "highest_NQR_line_MHz": 0.082}, "Mn": {"Vzz_1e21_V_per_m2": 0.127, "asymmetry": 0.0, "isotope": "55Mn", "quadrupole_coupling_size_MHz": 1.01, "highest_NQR_line_MHz": 0.303}, "Cl1": {"Vzz_1e21_V_per_m2": 8.94, "asymmetry": 0.04, "Vzz_axis": "towards a neighbouring Mn", "isotope": "35Cl", "quadrupole_coupling_size_MHz": 17.7, "highest_NQR_line_MHz": 8.83}, "Cl2": {"Vzz_1e21_V_per_m2": 5.7, "asymmetry": 0.06, "Vzz_axis": "along its bonds to Ca and Mn", "isotope": "35Cl", "quadrupole_coupling_size_MHz": 11.3, "highest_NQR_line_MHz": 5.63}}}, "structure": {"cell": {"a": 7.196, "c": 8.877}, "sites": [["K", "1a", 0, 0, 0], ["K", "2d", "1/3", "2/3", 0.318], ["Ca", "1b", 0, 0, 0.5], ["Mn", "2d", "1/3", "2/3", 0.8397], ["Cl", "3e", 0.5, 0, 0], ["Cl", "6i", 0.171, 0.829, 0.6768]], "relaxed_in": "r²SCAN+U+rVV10 (U = 1.7 eV on Mn)", "starting_structure": "a calculated one from the Alexandria database"}, "ground_state": {"method": "r²SCAN+U+rVV10", "program": "dft", "energy_above_hull_meV_per_atom": 43, "magnetic_order": "antiferromagnetic"}, "notes_on_the_results": {"notes": ["By Löwdin's projections, Cl1's p orbital along the axis of Vzz holds 1.82 electrons, and the two across it 1.95 each on average; Cl2's p orbital along the axis of Vzz holds 1.82 electrons, and the two across it 1.92 each on average. These counts move charge from anions to cations, so they compare only between sites with like neighbours, and to about 0.03 electron. In our tests an imbalance of under 0.2 electron followed the gradient poorly."]}, "run_times": {"this_property": ["r²SCAN+U+rVV10 single point with electric field gradients (15 atoms, 5×5×5 k-mesh, spin-polarised): 36 s on 16 vCPUs (Intel Xeon).", "r²SCAN+U+rVV10 single point (15 atoms, 5×5×5 k-mesh, spin-polarised): 37 s on 16 vCPUs (Intel Xeon).", "Together these used 19 vCPU-minutes."]}}